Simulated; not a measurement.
{"formula": "CuScSnSe3", "space_group": "P2_1/m", "property": "electric field gradients and quadrupole couplings", "method": {"name": "r²SCAN", "program": "dft", "known_error": "In our tests on 74 crystals, 83 quadrupole couplings of various elements lay typically 10% from the measured ones, and within 25% four times in five, though small ones can be far off."}, "notes": ["The gradients are for atoms at rest. Vzz is the tensor's principal value of largest size. A coupling is the size of eQVzz/h, for the isotope's tabulated quadrupole moment Q (Stone, IAEA, INDC(NDS)-0833, 2021). A site's number counts its element's sites in the structure's order.", "Spin–orbit coupling is left out, which can move the gradients at and beside Sn. In our tests it moved some heavy elements' by next to nothing, and Bi's in Bi₂Se₃ by over half.", "The remaining notes are on the crystal's structure and ground state.", "r²SCAN puts Cu's and Ag's filled d levels too high, so such a compound's gap is typically 0.6 to 1.1 eV too narrow, and can close."], "caution": "Some of these results are doubtful; see the notes after them.", "values": {"sites": {"Cu": {"Vzz_1e21_V_per_m2": 1.53, "asymmetry": 0.29, "Vzz_axis": "towards a neighbouring Se", "isotope": "63Cu", "quadrupole_coupling_size_MHz": 8.16, "highest_NQR_line_MHz": 4.13}, "Sc": {"Vzz_1e21_V_per_m2": -1.14, "asymmetry": 0.35, "isotope": "45Sc", "quadrupole_coupling_size_MHz": 6.04, "highest_NQR_line_MHz": 1.28}, "Sn": {"Vzz_1e21_V_per_m2": -3.14, "asymmetry": 0.88}, "Se1": {"Vzz_1e21_V_per_m2": 5.59, "asymmetry": 0.4}, "Se2": {"Vzz_1e21_V_per_m2": -8.99, "asymmetry": 0.39}, "Se3": {"Vzz_1e21_V_per_m2": -5.83, "asymmetry": 0.2}}}, "structure": {"cell": {"a": 8.185, "b": 3.919, "c": 8.803, "beta": 104.96}, "sites": [["Cu", "2e", 0.0794, 0.25, 0.0819], ["Sc", "2e", 0.6763, 0.25, 0.6658], ["Sn", "2e", 0.1963, 0.25, 0.7407], ["Se", "2e", 0.1046, 0.25, 0.3661], ["Se", "2e", 0.5601, 0.25, 0.3437], ["Se", "2e", 0.7626, 0.25, 0.9809]], "relaxed_in": "r²SCAN", "starting_structure": "a calculated one from the Alexandria database"}, "ground_state": {"method": "r²SCAN", "program": "dft", "energy_above_hull_meV_per_atom": 51, "magnetic_order": "none"}, "notes_on_the_results": {"notes": ["By Löwdin's projections, Cu's d orbitals hold 9.80 electrons, and dxy + dx²−y² − (dxz + dyz)/2 − dz² is +0.02, with z along the axis of Vzz. These counts move charge from anions to cations, so they compare only between sites with like neighbours, and to about 0.03 electron. A positive imbalance makes Vzz more positive, but uneven p orbitals, which aren't counted, often outweigh it.", "Where the asymmetry is near 1, Vzz's sign and axis say little."]}, "run_times": {"this_property": ["r²SCAN single point with electric field gradients (12 atoms, 150 k-points): 41 s on 4 vCPUs (Intel Xeon).", "r²SCAN single point (12 atoms, 150 k-points): 71 s on 4 vCPUs (Intel Xeon).", "Together these used 7.5 vCPU-minutes."]}}